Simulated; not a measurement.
{"formula": "Cs2NaBiCl6", "space_group": "Fm-3m", "property": "relaxed structure and ground state", "method": {"name": "r²SCAN", "program": "dft", "spin_orbit_shift_from": {"band gap": "r²SCAN+SOC", "formation energy": "r²SCAN+SOC"}, "in_general": "The crystal is relaxed with density functional theory in a plane-wave PAW code, using r²SCAN, a meta-GGA functional, with spin. DFT starts from a learned potential's guess (PET-MAD or PET-OMat) where that lies near the starting structure, and from the starting structure too where the guess goes far. A few collinear magnetic orders are tried wherever a moment survives, and the relaxation keeps the starting symmetry unless such an order lowers it. All this is at 0 K, for perfectly ordered crystals, without zero-point energy, spin–orbit coupling, a Hubbard U or long-range dispersion forces."}, "values": {"volume_Å3_per_atom": 32.23, "density_g_per_cm3": 3.66, "formation_energy_eV_per_atom": -1.875, "cohesive_energy_eV_per_atom": 3.13, "band_gap_eV": 4.19, "least_direct_gap_eV": 4.35, "formation_energy_with_spin_orbit_eV_per_atom": -1.829, "band_gap_with_spin_orbit_eV": 3.21, "magnetic_order": "none"}, "structure": {"cell": {"a": 10.883}, "sites": [["Cs", "8c", 0.25, 0.25, 0.25], ["Na", "4a", 0, 0, 0], ["Bi", "4b", 0.5, 0.5, 0.5], ["Cl", "24e", 0.2516, 0, 0]], "relaxed_in": "r²SCAN", "starting_structure": "a measured one from the Crystallography Open Database", "before_relaxation": {"space_group": "Fm-3m", "cell": {"a": 10.843}, "sites": [["Cs", "8c", 0.25, 0.25, 0.25], ["Na", "4a", 0, 0, 0], ["Bi", "4b", 0.5, 0.5, 0.5], ["Cl", "24e", 0.2523, 0, 0]]}}, "measured": ["Measured at 298 K: a = 10.843 Å (Majher et al., Chemistry of Materials, 2019; COD 4002957). The relaxed volume is 1.1% larger. In the measured cell, the relaxed fractional coordinates put every atom within 0.01 Å of its measured place."], "notes_on_the_results": {"notes": ["Relaxed Cs₂NaBiCl₆: space group Fm-3m, 10 atoms in the primitive cell, 32.23 Å³ per atom, 3.66 g/cm³", "Neighbours: Cs has 12 Cl at 3.85 Å [CsCl₁₂ cuboctahedron]. Na has 6 Cl at 2.74 Å [NaCl₆ octahedron]. Bi has 6 Cl at 2.70 Å [BiCl₆ octahedron]. Cl has 1 Bi at 2.70 Å, 1 Na at 2.74 Å and 4 Cs at 3.85 Å.", "Formation energy: −1.875 eV per atom, from bcc Cs (space group Im-3m), bcc Na (space group Im-3m), rhombohedral Bi (space group R-3m) and Cl₂ molecules.", "Magnetism: no moments survive from a start with parallel spins.", "Band gap (r²SCAN): 4.19 eV, indirect, from W to L. The least direct gap is 4.35 eV, at L.", "Band gap in r²SCAN, with spin–orbit coupling: 3.21 eV, against 4.19 eV without it. With it the least direct gap is 3.50 eV.", "In r²SCAN the coupling raises the formation energy by 0.046 eV per atom, to −1.829."]}, "run_times": {"this_calculation": ["r²SCAN single point, 3 runs (10 atoms): from 4 s (3×3×3 k-mesh) to 7 s (5×5×5 k-mesh) on 4 vCPUs (AMD EPYC), summing to 16 s.", "r²SCAN relaxation (10 atoms, 3×3×3 k-mesh, 4 steps): 12 s on 4 vCPUs (AMD EPYC).", "r²SCAN single point with band energies, 2 runs (10 atoms, 3×3×3 k-mesh): 5 s (bands at 13 k-points) and 7 s (bands at 22 k-points) on 4 vCPUs (AMD EPYC).", "r²SCAN+SOC single point with band energies, 2 runs (10 atoms, 3×3×3 k-mesh): 7 s (with a search for the band edges over many further k-points) and 13 s (bands at 10 k-points) on 16 vCPUs.", "Together these used 8.0 vCPU-minutes."]}}